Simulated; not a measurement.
{"formula": "YScN2", "space_group": "P4/mmm", "property": "phonon spectrum", "method": {"name": "harmonic phonons by finite displacements in r²SCAN", "program": "Our DFT code for the forces and phonopy 4.13 for the interpolation, with our own scripts for the force constants and sums", "known_error": "In our tests of r²SCAN, 11 of 136 crystals with a measured structure had an imaginary mode, and in 7 crystals whose lowest mode was at 20i to 73i cm⁻¹, VASP's lay within 9 cm⁻¹ of it."}, "notes": ["The force constants are from frozen waves at 10 distinct wavevectors, on a superlattice that is at least 13 Å across.", "The LO–TO splitting is from Born charges and ε∞ found by perturbation theory in our DFT code with r²SCAN.", "The optical frequencies at Γ are without the shift of the longitudinal modes.", "The zone's boundary is listed only where a wave doubles the cell.", "The dispersion's lines are in the reciprocal axes of the conventional cell, and run from Γ up to the wave that doubles the primitive cell. A point with * is interpolated, which is least sure for the lowest branches, and can make a real mode imaginary. At ζ = 0 the longitudinal modes have their shift for that direction.", "A negative frequency is an imaginary one."], "caution": "Some of these results are doubtful; see the notes after them.", "structure": {"cell": {"a": 3.34, "c": 4.71}, "sites": [["Y", "1a", 0, 0, 0], ["Sc", "1d", 0.5, 0.5, 0.5], ["N", "1b", 0, 0, 0.5], ["N", "1c", 0.5, 0.5, 0]], "relaxed_in": "r²SCAN", "starting_structure": "a calculated one from the Open Quantum Materials Database"}, "values": {"has_imaginary_modes": true, "most_imaginary_frequency_cm-1": -168, "most_imaginary_at": "M", "highest_frequency_cm-1": 658, "optical_frequencies_at_gamma_cm-1": [-140, -98, -98, 219, 219, 313, 393, 393, 535], "highest_longitudinal_frequency_at_gamma_cm-1": 621, "frequencies_at_zone_boundary_cm-1": {"M": [-168, 69, 69, 183, 235, 235, 294, 355, 355, 455, 510, 510], "Z": [103, 103, 134, 134, 203, 211, 211, 253, 393, 393, 498, 650], "X": [118, 144, 160, 190, 284, 289, 323, 327, 492, 494, 503, 633], "A": [151, 151, 229, 246, 246, 271, 355, 417, 417, 481, 481, 568], "R": [154, 158, 166, 169, 263, 292, 372, 385, 487, 507, 531, 658]}, "dispersion_cm-1": {"(ζ, 0, 0)": {"ζ = 0": [-140, -98, 0, 0, 0, 194, 219, 304, 313, 393, 535, 595], "ζ = 1/8*": [-116, -39, 61, 63, 102, 221, 227, 312, 356, 408, 531, 603], "ζ = 1/4*": [-33, 80, 129, 145, 189, 235, 277, 313, 444, 445, 519, 618], "ζ = 3/8*": [96, 120, 168, 177, 254, 271, 313, 320, 479, 493, 502, 630], "ζ = 1/2": [118, 144, 160, 190, 284, 289, 323, 327, 492, 494, 503, 633]}, "(ζ, ζ, 0)": {"ζ = 0": [-140, -98, 0, 0, 0, 194, 219, 304, 313, 393, 535, 595], "ζ = 1/8*": [-97, 30, 89, 104, 128, 226, 248, 312, 379, 428, 527, 608], "ζ = 1/4": [-44, 82, 159, 178, 213, 241, 305, 311, 438, 475, 500, 601], "ζ = 3/8*": [-122, 71, 175, 182, 219, 247, 301, 343, 392, 467, 500, 543], "ζ = 1/2": [-168, 69, 69, 183, 235, 235, 294, 355, 355, 455, 510, 510]}, "(0, 0, ζ)": {"ζ = 0": [-98, -98, 0, 0, 0, 219, 219, 268, 393, 393, 449, 621], "ζ = 1/8*": [-69, -69, 64, 64, 83, 218, 218, 267, 395, 395, 456, 628], "ζ = 1/4*": [54, 54, 114, 114, 148, 216, 216, 264, 396, 396, 473, 641], "ζ = 3/8*": [92, 92, 133, 133, 189, 213, 213, 258, 395, 395, 490, 649], "ζ = 1/2": [103, 103, 134, 134, 203, 211, 211, 253, 393, 393, 498, 650]}}, "density_of_states": {"bin_width_cm-1": 40, "percent_of_modes": [0, 2, 5, 13, 11, 8, 10, 7, 7, 3, 3, 6, 14, 2, 1, 4, 2], "percent_imaginary": 1.3}, "mean_frequency_cm-1": null, "zero_point_energy_meV_per_atom": null, "vibrational_entropy_J_per_K_mol_atoms": null, "isochoric_heat_capacity_J_per_K_mol_atoms": null}, "ground_state": {"method": "r²SCAN", "program": "our DFT code", "energy_above_hull_meV_per_atom": 97, "magnetic_order": "none"}, "notes_on_the_results": {"notes": ["There are imaginary modes at 3 of the 10 wavevectors that were calculated. The lowest calculated mode is 168i cm⁻¹ at M. It has 62% of its kinetic energy on N and 38% on Sc, and moves the atoms mostly along c. N moves furthest. So the crystal would distort at 0 K, unless zero-point motion prevents it. Heat can make such a structure stable, which harmonic phonons can't show.", "The sums over the modes don't count as values, since they need every mode to be real. With every imaginary mode, which is 1.3% of all, taken as a real one of the same size, the sums over the zone give a mean frequency of 315 cm⁻¹, a zero-point energy of 58.5 meV per atom, and at 298 K an entropy of 21.1 and a heat capacity of 20.2 J/(K·mol of atoms).", "The remaining notes are on the crystal's structure and ground state.", "Another structure of this formula, one from the Materials Project in space group R-3m, lies 39 meV per atom below the crystal.", "In r²SCAN, a gap as narrow as this crystal's is often half the real one, or less."]}, "run_times": {"this_property": ["Our DFT code, r²SCAN single point, 9 runs (4 atoms, 864 k-points): 9 to 21 s each on 4 vCPUs (AMD EPYC), summing to 2.5 min.", "Our DFT code, r²SCAN single point, 22 runs: from 7 s (8 atoms, 432 k-points) to 25 s (16 atoms, 216 k-points) on 16 vCPUs (AMD EPYC), summing to 5.6 min.", "Our DFT code, r²SCAN DFPT permittivity and Born charges with their ground state (4 atoms, 720 k-points, further k-points of its own for the field's response): 19 s on 4 vCPUs (AMD EPYC).", "phonopy, phonon spectrum and thermal properties from given force constants (4 atoms): 1 s on 4 vCPUs (Intel Xeon).", "phonopy, phonon density of states from given force constants (4 atoms): 1 s on 4 vCPUs (Intel Xeon).", "phonopy, phonon dispersion from given force constants (4 atoms): 1 s on 4 vCPUs (Intel Xeon).", "Together these used 1.7 vCPU-hours."]}}